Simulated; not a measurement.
{"formula": "Ca2SiO4", "space_group": "P2_1/c", "property": "point defect", "of": {"defect": "Mn on Ca's site", "site_is_one_of": [["Ca", "4e", 0.017, 0.0023, 0.2985], ["Ca", "4e", 0.2952, 0.6562, 0.5688]]}, "method": {"name": "HSE06 supercell at one k-point, with the atoms held where r²SCAN left them after a search in PBEsol, and corrected for its size", "program": "VASP 6.6.1, with our DFT code for the band gap and the permittivities, and pydefect 0.10.1 for the correction", "known_error": "Twelve levels of V to Ni in five semiconductors, none an oxide or halide, lay 0.2 eV too near the valence band on average and up to 0.75."}, "notes": ["Charges from +3 to −3 were calculated, in a supercell of 112 atoms whose images lie 11.5 Å apart. There, at one mean-value k-point, away from Γ, VASP relaxed 39 defect structures with PBEsol, and then, with r²SCAN, the best at each charge that the defect held. A relaxation stops, often at its first step in the second functional, once it is predicted to gain under 4 meV more in the first or 8 meV in the second, and that gain is counted. One that runs out of steps may have up to 50 meV left. The size correction (after Kumagai and Oba) uses a static permittivity of 11.0 to 13.6 by axis.", "VASP then ran HSE06 on six of the defect's structures and on the perfect cell, with the atoms held. Those are the states that were stable in r²SCAN or might become so, and the hybrid hasn't tested any other charge. The valence-band top is the perfect cell's highest level, moved by r²SCAN's step from its k-point to the true top, and the gap of 6.6 eV is HSE06's by our DFT code.", "The remaining notes are on the crystal's structure and ground state.", "A real form can lie above another if it is made at high pressure or temperature. DFT can also misrank two forms, as r²SCAN puts rutile above anatase, and hcp Co above bcc.", "The gap in r²SCAN is typically 20 to 30% too narrow, by our tests."], "caution": "Some of these results are doubtful; see the notes after them.", "structure": {"cell": {"a": 5.505, "b": 6.738, "c": 10.387, "beta": 117.03}, "sites": [["Ca", "4e", 0.017, 0.0023, 0.2985], ["Ca", "4e", 0.2952, 0.6562, 0.5688], ["Si", "4e", 0.3494, 0.2184, 0.5817], ["O", "4e", 0.1499, 0.1679, 0.1375], ["O", "4e", 0.2752, 0.1704, 0.9271], ["O", "4e", 0.2755, 0.5138, 0.0583], ["O", "4e", 0.3287, 0.7501, 0.3066]], "relaxed_in": "r²SCAN", "starting_structure": "a measured one from the Crystallography Open Database"}, "values": {"host_band_gap_eV": 6.64, "stable_charges": [2, 1, 0, -3], "further_charges_may_be_stable": true, "transition_levels": [{"charges": "+2/+1", "above_valence_band_eV": 0.14, "below_conduction_band_eV": 6.5}, {"charges": "+1/0", "above_valence_band_eV": 1.74, "below_conduction_band_eV": 4.9}, {"charges": "0/-3", "above_valence_band_eV": 6.45, "below_conduction_band_eV": 0.2}]}, "ground_state": {"method": "r²SCAN", "program": "our DFT code", "energy_above_hull_meV_per_atom": 14, "magnetic_order": "none"}, "notes_on_the_results": {"notes": ["As the Fermi level rises through the gap, the defect's charge goes from +2 to +1, then 0, then −3. (+2/+1) lies 0.14 eV above the valence-band top and 6.50 eV below the conduction-band bottom. (+1/0) lies 1.74 eV above the valence-band top and 4.90 eV below the conduction-band bottom. (0/−3) lies 6.45 eV above the valence-band top and 0.20 eV below the conduction-band bottom. It takes more than one electron at once (negative U), and there the charge −1 lies 0.17 eV higher and −2 lies 0.08 eV higher.", "Counting from the valence-band top, the study from r²SCAN's energies, in the same gap, has (+2/+1) at 0.69 eV; (+1/0) at 2.03 eV; (0/−3) at 6.29 eV.", "At a charge of +2, with three unpaired electrons and 93% of the atoms' spin on one Mn, it has 5 O at 1.85 to 1.91 Å, where Ca had 8 O at 2.39 to 2.64 Å (of which 4 O are now 3.24 to 3.75 Å away), and lies 1.3 Å off the site. At a charge of +1, with four unpaired electrons and 97% of the atoms' spin on one Mn, it has 5 O at 1.90 to 2.28 Å, where Ca had 8 O at 2.39 to 2.64 Å (of which 4 O are now 3.10 to 3.61 Å away), and lies 1.2 Å off the site. At a charge of 0, with five unpaired electrons and 97% of the atoms' spin on one Mn, it has 6 O at 2.13 to 2.74 Å, where Ca had 8 O at 2.39 to 2.64 Å (of which 2 O are now 2.90 to 3.04 Å away). At a charge of −3, with four unpaired electrons and 93% of the atoms' spin on one Mn, it has 4 O at 2.18 to 2.52 Å and 1 Si at 2.32 Å, where Ca had 8 O at 2.39 to 2.64 Å (of which 4 O are now 2.81 to 3.47 Å away), and lies 0.8 Å off the site, and one O atom has moved 1.1 Å away from the defect's site.", "At a charge of +3 at least one starting structure didn't settle, or rearranged the whole cell, and is left out. It didn't settle on every site, so a lower one may have been missed. Where Mn has a partly filled d or f shell, its levels are less sure, since its structures and spins are r²SCAN's, and a hybrid too can misplace such a shell. That near the valence-band top, and at so high a charge, (+2/+1) may not lie in the gap at all, given the error of the correction for the cell's size. That near the conduction-band bottom, and at so high a charge, (0/−3) may not lie in the gap at all, given the error of the correction for the cell's size.", "Places off the site weren't searched at a charge of +3, and so small an ion may lie lower at one. Only the nearest neighbours are listed, so longer bonds may be left out.", "In the study in r²SCAN, the last hole at a charge of +2 is bound hardly more deeply, if at all, than one that traps itself in the perfect crystal, which gains 1.17 eV with its self-interaction avoided. So it may belong or pass to the host, and that charge may not be stable. In the study in r²SCAN, the last electron at a charge of −3 is bound hardly more deeply, if at all, than one that traps itself in the perfect crystal, which gains 0.65 eV with its self-interaction avoided. So it may belong or pass to the host, and that charge may not be stable. HSE06 often makes so wide a gap too narrow, by a few tenths of an eV or, in the widest, by over 2 eV, so levels may lie further from one edge or both than is given, and one just inside the true gap may be missed.", "The remaining notes are on the crystal's structure and ground state.", "The crystal lies 14 meV per atom above another structure of this formula, a measured one (COD 9014595) in space group Pnma."]}, "run_times": {"this_property": ["Our DFT code, r²SCAN single point (28 atoms, 30 k-points): 12 s on 4 vCPUs (AMD EPYC).", "Our DFT code, HSE06 single point (28 atoms, 18 k-points): 55 s on 16 vCPUs (AMD EPYC).", "Our DFT code, r²SCAN single point with band energies (28 atoms, 72 k-points, bands at 4 k-points): 8 s on 16 vCPUs (AMD EPYC).", "Our DFT code, r²SCAN DFPT Γ-point phonons, permittivity and Born charges with their ground state (28 atoms, 30 k-points, further k-points of its own for the field's response): 61 s on 16 vCPUs (AMD EPYC).", "pydefect, finite-size charge corrections, 43 runs: 2 to 3 s each on 4 vCPUs, summing to 1.8 min.", "Its runs, timed or not, include those on the perfect crystal, and the semilocal search for the defect's structures."]}}